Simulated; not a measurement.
{"formula": "CaAg2Ge2", "space_group": "I4/mmm", "property": "relaxed structure and formation energy", "method": {"name": "r²SCAN", "program": "dft", "known_error": "On alloys and other crystals with few anions or none in our tests, it missed measured formation enthalpies by 0.05 eV per atom and volumes by 1.5% on average."}, "notes": ["A learned potential took the relaxation's first steps, and DFT finished it. No distortion of lower symmetry was looked for, except any that an order of spins or orbitals brings, so the crystal may be unstable against one.", "The hull is built from a list of measured and predicted phases of these elements, in the same method. Most of those were relaxed by a learned potential and then loosely by DFT, which in a few left the potential's cell as it was.", "In our tests the cohesive energies of 22 transition metals missed by 0.4 eV per atom on average, and a compound carries its elements' errors in proportion.", "The states at the Fermi level are averaged over about 0.1 eV.", "The formation energy is relative to fcc Ca, fcc Ag and diamond Ge.", "Our list of phases has no other structure of this formula, so none was compared."], "structure": {"cell": {"a": 4.313, "c": 10.952}, "sites": [["Ca", "2a", 0, 0, 0], ["Ag", "4d", 0, 0.5, 0.25], ["Ge", "4e", 0, 0, 0.3907]], "relaxed_in": "r²SCAN", "before_relaxation": {"source": "a measured one from the Crystallography Open Database", "space_group": "I4/mmm", "cell": {"a": 4.33, "c": 10.93}, "sites": [["Ca", "2a", 0, 0, 0], ["Ag", "4d", 0, 0.5, 0.25], ["Ge", "4e", 0, 0, 0.389]]}}, "values": {"formation_energy_eV_per_atom": -0.321, "energy_above_hull_meV_per_atom": 15, "cohesive_energy_eV_per_atom": 3.44, "band_gap_eV": 0.0, "states_at_fermi_level_per_eV_per_atom": 0.27, "unenhanced_sommerfeld_coefficient_mJ_per_K2_per_mol_of_atoms": 0.63, "density_g_per_cm3": 6.54, "volume_Å3_per_atom": 20.37, "magnetic_order": "none", "dimensions_of_bonding": 3, "is_polar": false, "nearest_neighbours_Å": {"Ge–Ge": 2.39, "Ag–Ge": 2.65, "Ca–Ge": 3.28}, "neighbours": {"Ca": "8 Ge at 3.28 Å and 8 Ag at 3.49 Å", "Ag": "4 Ge at 2.65 Å, 4 Ag at 3.05 Å and 4 Ca at 3.49 Å", "Ge": "1 Ge at 2.39 Å, 4 Ag at 2.65 Å and 4 Ca at 3.28 Å"}, "lowest_mixture_of_other_formulas": [{"formula": "CaGe2", "space_group": "R-3m", "share_of_atoms": 0.6, "formation_energy_eV_per_atom": -0.56, "structure_is_from": "the Materials Project"}, {"formula": "Ag", "share_of_atoms": 0.4}], "energy_above_that_mixture_meV_per_atom": 15}, "measured": ["Measured at an unlisted temperature: a = 4.330 Å and c = 10.930 Å (Zeitschrift für Naturforschung B 25, 1350, 1970; COD 7209366). The relaxed volume is 0.6% smaller. In the measured cell, the relaxed fractional coordinates put every atom within 0.02 Å of its measured place.", "Measured: volume 20.49 Å³/atom (diffraction)."], "notes_on_the_results": {"notes": ["The relaxed crystal is itself among the listed phases, one from the Materials Project, and the Materials Project or the COD lists a sample in its space group.", "No lower state came from starting with parallel spins."]}, "run_times": {"relaxation_and_ground_state": ["r²SCAN single point, 5 runs (5 atoms): from 3 s (400 k-points, light settings) to 10 s (400 k-points, spin-polarised, light settings) on 4 vCPUs (AMD EPYC), summing to 32 s.", "r²SCAN relaxation (5 atoms, 400 k-points, 4 steps): 10 s on 4 vCPUs (AMD EPYC).", "r²SCAN single point with band energies (5 atoms, 512 k-points, bands at 199 k-points): 9 s on 4 vCPUs (AMD EPYC).", "Together these used 3.4 vCPU-minutes."]}}